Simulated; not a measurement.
{"formula": "Pr2Co2I", "space_group": "P6_3/mmc", "property": "optical response and colour of a metal", "method": {"name": "r²SCAN+rVV10", "program": "our DFT code", "known_error": "In our tests on 21 metals, its reflectance near 633 nm missed the measured one by 4 percentage points in the median, but by 19 to 28 in copper, TiN and AuAl₂, and in an earlier test by 38 in VN."}, "notes": ["The spectrum is that of independent particles, without local fields or spin–orbit coupling. The free electrons' damping isn't calculated, but taken as 0.1 eV. The transitions between bands are smeared by 0.1 eV, and their lifetimes, which would smooth peaks and dips, are left out.", "A reflectance is a flat surface's at normal incidence, and the colour is that of its mirror reflection in daylight. They and ε are means over polarisations. The film is free-standing and has that mean ε, and the sunlight is AM1.5G. The sphere is far smaller than the wavelength, and a value for a range is a mean over photon energy. The dip is the lowest clear local minimum from 390 to 750 nm, and its place is only rough.", "These are the figures of the magnetic order that is given, and can change much with that order. The plasma energy and colour can be far off if the moments are false. The 4f electrons of Pr are held in the core, so every transition from or to them is missing.", "The lowest plasmon is taken as the first energy at which ε₁ rises through zero with an ε₂ under 2, or under 5 if that zero is sharp. The strongest peak of energy loss can lie far higher. Over 8 eV ε₁ often grazes zero, so the plasmon can be many eV wide, and another zero could have counted. Its energy hasn't been tested against measurement.", "The remaining notes are on the crystal's structure and ground state.", "Pr is calculated as trivalent, with its 4f electrons held in the core, so their moment and levels are left out. Its PAW file is pslibrary's, regenerated with an added f projector that was set by agreement with VASP.", "The ground state's values with spin–orbit coupling are our DFT code's without it, plus the changes that VASP finds in r²SCAN, since our DFT code can't add it with our PAW files that hold 4f electrons in the core.", "r²SCAN+rVV10 can give a metal moments that are too large, or that the real one lacks, and can choose the wrong order."], "caution": "The crystal's structure or ground state is in some doubt; see the notes after the results.", "values": {"unscreened_plasma_energy_of_free_electrons_eV": 2.25, "least_unscreened_plasma_energy_over_polarisations_eV": 1.55, "polarisation_of_plasmon_and_onset": "across c", "lowest_plasmon_eV": 13.83, "interband_onset_eV": null, "reflectance_percent": {"450 nm": 46, "550 nm": 47, "633 nm": 45, "650 nm": 44}, "permittivity_at_633_nm": {"ε1": 7.2, "ε2": 17}, "dip_in_reflectance": {"wavelength_nm": 690, "reflectance_percent": 42}, "interband_ε2": {"0.5 eV": 39, "0.75 eV": 17, "1 eV": 13, "1.25 eV": 16, "1.5 eV": 18, "2 eV": 18, "3 eV": 11, "5 eV": 6.4}, "colour_CIELAB": {"L*": 74, "a*": 1, "b*": 1, "C*": 1}, "sunlight_absorbed_by_an_opaque_piece_percent": 54, "daylight_through_a_10_nm_film_percent": 31, "width_of_hyperbolic_range_eV": 0.0, "absorption_of_a_small_sphere_in_water_um2_per_um3": {"400 to 700 nm": 17, "700 to 1350 nm": 6.2}, "mean_interband_ε2_from_800_to_2500_nm": 18}, "structure": {"cell": {"a": 4.057, "c": 17.661}, "sites": [["Pr", "4e", 0, 0, 0.1072], ["Co", "4f", "1/3", "2/3", 0.5025], ["I", "2c", "1/3", "2/3", 0.25]], "relaxed_in": "r²SCAN+rVV10", "starting_structure": "a calculated one from the Materials Project"}, "ground_state": {"method": "r²SCAN+rVV10", "program": "our DFT code", "energy_above_hull_meV_per_atom": 0, "magnetic_order_without_4f_moments": "ferromagnetic", "kind_of_order_is_decided_in_this_method": false}, "notes_on_the_results": {"notes": ["The free electrons' plasma energy is 2.25 eV (2.5 across c and 1.5 along c). The plasmon is given for light polarised across c, where the crystal conducts best. That polarisation's ε₁ first rises through zero at 0.91 eV, but with an ε₂ of 15 that is too damped to count as a plasmon. The lowest zero that is sharp, or has little loss, is the plasmon at 13.83 eV.", "Up to 8 eV, the mean ε₂ of the transitions between bands has a local peak of 18 at 1.4 eV. For light polarised across c, the ε₂ of the transitions between bands is already over 1 at 0.3 eV, the lowest energy that is looked at, so no onset is given. A clear window, in which it stays under 1 just above the plasmon, is looked for only where the plasmon lies under 5 eV.", "At 633 nm, by axis, ε is 6.8 + 21i across c and 8.2 + 8.9i along c. Depending on the polarisation, it reflects 51% across c and 35% along c, a contrast of 16 points.", "The absorption of a small sphere of it in water has no strong, clear peak between 0.5 and 5 eV, but rises to 61 μm² per μm³ by 5 eV. The sphere's plasmon needs ε₁ near −3.5 and a small ε₂.", "From 2.08 eV to 4.55 eV, ε₁ is negative for one polarisation and positive for another, and that is the widest of several such stretches. But to count as hyperbolic it has to be larger in size than ε₂ in both, and no such range is 0.05 eV wide. Within that stretch it comes nearest at 4.04 eV, where ε is −1.6 + 6.5i across c and 2.6 + 8.4i along c.", "The remaining notes are on the crystal's structure and ground state.", "The magnetic order is undecided, since the lowest states are too close to rank with confidence."]}, "run_times": {"this_property": ["Our DFT code, r²SCAN+rVV10 single point with independent-particle optics (10 atoms, 432 k-points, 110 empty bands, spin-polarised): 14 min on 16 vCPUs (AMD EPYC)."]}}